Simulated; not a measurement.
{"formula": "Hf2Pt2GaBi", "space_group": "I-42d", "property": "band gap under pressure", "method": {"name": "r²SCAN, from cells of slightly less and more volume with the shape and atoms relaxed, at 0 K", "program": "dft", "known_error": "In our tests of r²SCAN on nine mostly stiff crystals without moments, the gap's dE/d ln V was on average 1.0 eV from the measured one and its dE/dP 7 meV per GPa, though a soft crystal's error per GPa can be many times that."}, "notes": ["The slopes leave out spin–orbit coupling, which can change them.", "The remaining notes are on the crystal's structure and ground state.", "In an intermetallic compound, boride, carbide or silicide of a transition metal, the gap in r²SCAN can be too wide as well as too narrow.", "With spin–orbit coupling a gap in r²SCAN is usually too narrow, so it needn't be nearer the real one than the gap without."], "values": {"gap_slope_with_pressure_meV_per_GPa": 11.6, "gap_slope_with_log_volume_eV": -1.65, "least_direct_gap_slope_with_log_volume_eV": -1.65, "hydrostatic_bulk_modulus_GPa": 142}, "structure": {"cell": {"a": 6.331, "c": 12.597}, "sites": [["Hf", "8c", 0, 0, 0.244], ["Pt", "8d", 0.2352, 0.25, 0.125], ["Ga", "4a", 0, 0, 0], ["Bi", "4b", 0, 0, 0.5]], "relaxed_in": "r²SCAN", "starting_structure": "a calculated one from the Open Quantum Materials Database"}, "ground_state": {"method": "r²SCAN", "program": "dft", "energy_above_hull_meV_per_atom": 9, "band_gap_eV": 0.95, "band_gap_with_spin_orbit_eV": 0.83, "magnetic_order": "none"}, "notes_on_the_results": {"notes": ["With 2% less and more volume (steps of 0.02 in ln V), and the shape and atoms relaxed, the pressure changes by +2.98 and −2.71 GPa, which is a bulk modulus of 142 GPa. Each 1% of volume changes a by 0.33% and c by 0.34%.", "The r²SCAN gap changes by +33 meV when squeezed and by −33 meV when stretched, so dE/d ln V is −1.65 eV and dE/dP is 11.6 meV per GPa.", "The gap stays direct, so the least direct gap has nearly the same slope."]}, "run_times": {"this_property": ["r²SCAN relaxation in a fixed cell, 5 runs (12 atoms, 147 k-points): from 10 s (1 step) to 24 s (4 steps) on 16 vCPUs, summing to 82 s.", "r²SCAN single point with band energies, 3 runs (12 atoms, 5×5×5 k-mesh, bands at 31 k-points): 29 to 33 s each on 4 vCPUs, summing to 94 s.", "Together these used 28 vCPU-minutes."]}}